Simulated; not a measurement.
{"formula": "FeSi2", "space_group": "Cmce", "property": "relaxed structure and ground state", "method": {"name": "LDA", "program": "dft", "in_general": "The crystal is relaxed with density functional theory in a plane-wave PAW code, using LDA, the local density approximation, with spin. DFT starts from a learned potential's guess (PET-MAD or PET-OMat) where that lies near the starting structure, and from the starting structure too where the guess goes far. A few collinear magnetic orders are tried wherever a moment survives, and the relaxation keeps the starting symmetry unless such an order lowers it. All this is at 0 K, for perfectly ordered crystals, without zero-point energy, spin–orbit coupling, a Hubbard U or long-range dispersion forces.", "caveats": ["Its PAW files were made for PBE, and in tests two programs' LDA formation energies typically differed by 0.01 eV per atom, and by 0.02 in oxides."]}, "values": {"volume_Å3_per_atom": 11.92, "density_g_per_cm3": 5.2, "formation_energy_eV_per_atom": -0.557, "band_gap_eV": 0.7, "least_direct_gap_eV": 0.76, "magnetic_order": "none"}, "structure": {"cell": {"a": 9.725, "b": 7.65, "c": 7.687}, "sites": [["Fe", "8d", 0.2165, 0, 0], ["Fe", "8f", 0, 0.1928, 0.1881], ["Si", "16g", 0.1264, 0.0442, 0.7271], ["Si", "16g", 0.1282, 0.2267, 0.4507]], "relaxed_in": "LDA", "starting_structure": "a measured one from the Crystallography Open Database", "before_relaxation": {"space_group": "Cmce", "cell": {"a": 9.863, "b": 7.791, "c": 7.833}, "sites": [["Fe", "8d", 0.2146, 0, 0], ["Fe", "8f", 0, 0.1914, 0.1851], ["Si", "16g", 0.1273, 0.045, 0.7261], ["Si", "16g", 0.1282, 0.2254, 0.4488]]}}, "measured": ["Measured at an unlisted temperature: a = 9.863 Å, b = 7.791 Å and c = 7.833 Å (Dusausoy et al., Acta Crystallographica B 27, 1209, 1971; COD 2106045). The relaxed volume is 5.0% smaller. In the measured cell, the relaxed fractional coordinates put every atom within 0.03 Å of its measured place."], "notes_on_the_results": {"notes": ["Relaxed FeSi₂: space group Cmce, 24 atoms in the primitive cell, 11.92 Å³ per atom, 5.20 g/cm³", "Neighbours: Fe1 has 8 Si at 2.29 to 2.34 Å and 2 Fe at 2.95 Å. Fe2 has 8 Si (4 at 2.29, 2 at 2.38 and 2 at 2.39 Å) and 2 Fe at 2.95 Å. Si1 has 4 Fe at 2.29 to 2.38 Å and 5 Si at 2.43 to 2.54 Å. Si2 has 4 Fe (2 at 2.29, 1 at 2.33 and 1 at 2.39 Å) and 5 Si at 2.46 to 2.54 Å.", "Formation energy: −0.557 eV per atom, from hcp Fe (space group P6_3/mmc; LDA puts this form 160 meV per atom lower than bcc Fe) and Si (space group Fd-3m).", "Magnetism: no moments survive from a start with parallel spins.", "Band gap (LDA): 0.70 eV, indirect, from the zone-boundary point k = (1, 0, 0) to a point near k = (0.05, 0, 0.29). The least direct gap is 0.76 eV, at the zone-boundary point k = (1, 0, 0). Here k is in the reciprocal axes of the conventional cell."]}, "run_times": {"this_calculation": ["LDA single point, 2 runs (24 atoms): 11 s (36 k-points, spin-polarised) and 13 s (128 k-points) on 4 vCPUs (AMD EPYC).", "LDA relaxation (24 atoms, 60 k-points, 5 steps): 12 s on 16 vCPUs (Intel Xeon).", "LDA single point with band energies (24 atoms, 72 k-points, bands at 102 k-points): 9 s on 16 vCPUs (AMD EPYC).", "LDA single point with band energies (24 atoms, 72 k-points, bands at 12 k-points): 10 s on 4 vCPUs (AMD EPYC).", "Together these used 7.9 vCPU-minutes."]}}